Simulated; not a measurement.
{"formula": "BaAl2Si3O4N4", "space_group": "Cmc2_1", "property": "Seebeck coefficient against doping and temperature", "of": {"carriers": "holes"}, "method": {"name": "Boltzmann equation at a constant relaxation time, on HSE06's bands with spin–orbit coupling, as our own script fitted them to its levels and r²SCAN's", "program": "The DFT code and BoltzTraP2 26.3.1", "known_error": "In our only tests with gaps over 1 eV in r²SCAN, on three oxides and TiCoSb, whose gaps reach 2.2 eV, it fell short of all 14 measured coefficients, typically by a third. Our checks add no k-points between the lines that a note describes, so a value can occasionally be off by several times what they show, above all where many bands cross near an edge, as in a supercell."}, "notes": ["Each mass is that of one parabolic band with as many holes and the same conductivity or Seebeck coefficient.", "While one sign of carrier conducts, the coefficient depends on how the relaxation time changes with energy, and not on its length. The second set of values has scattering in proportion to the density of states, which in doped crystals missed measurements by more, nearly always falling short, and sometimes had the wrong sign.", "The highest power factor is sought among the dopings of 10¹⁷ to 10²¹ per cm³ that give the coefficient the carriers' own sign, and leave the Fermi level within 0.5 eV of the gap.", "Doping only moves the Fermi level in the static crystal's bands, which is crude at 10²¹ per cm³. Phonon drag and polarons are left out, and whether the crystal can be so doped or so heated isn't calculated.", "The remaining notes are on the crystal's structure and ground state.", "The gap in r²SCAN is typically 20 to 30% too narrow, by our tests."], "caution": "Some of these results are doubtful; see the notes after them.", "structure": {"cell": {"a": 5.729, "b": 13.524, "c": 9.508}, "sites": [["Ba", "4a", 0, 0.0165, 0], ["Al", "4a", 0, 0.2873, 0.0377], ["Al", "4a", 0, 0.4736, 0.2541], ["Si", "4a", 0, 0.298, 0.4853], ["Si", "8b", 0.2445, 0.3265, 0.7606], ["O", "4a", 0, 0.4068, 0.4104], ["O", "4a", 0, 0.4068, 0.1016], ["O", "8b", 0.2494, 0.0502, 0.2592], ["N", "4a", 0, 0.2081, 0.35], ["N", "4a", 0, 0.2874, 0.8446], ["N", "8b", 0.246, 0.2893, 0.5881]], "relaxed_in": "r²SCAN", "starting_structure": "a calculated one from the Open Quantum Materials Database"}, "values": {"net_doping_per_cm3": [1e+18, 1e+19, 1e+20, 1e+21], "seebeck_coefficient_microvolt_per_K": {"300 K": [676, 478, 280, 94], "600 K": [741, 543, 345, 151], "900 K": [780, 581, 383, 187]}, "seebeck_coefficient_with_scattering_by_density_of_states_microvolt_per_K": {"300 K": [656, 458, 259, 63], "600 K": [710, 512, 313, 116], "900 K": [755, 556, 358, 165]}, "seebeck_coefficient_by_axis_microvolt_per_K": {"a": {"300 K": [674, 476, 278, 89], "600 K": [730, 531, 333, 135], "900 K": [760, 562, 363, 164]}, "b": {"300 K": [null, null, null, null], "600 K": [null, null, null, null], "900 K": [843, 644, 445, 240]}, "c": {"300 K": [683, 484, 287, 107], "600 K": [780, 581, 384, 202], "900 K": [832, 634, 436, 244]}}, "conductivity_over_relaxation_time_1e18_per_ohm_m_s": {"300 K": [0.01, 0.1, 1.0, 8.8], "600 K": [0.0079, 0.079, 0.78, 6.8], "900 K": [0.006, 0.06, 0.59, 5.3]}, "conductivity_over_relaxation_time_by_axis_1e18_per_ohm_m_s": {"a": {"300 K": [0.026, 0.26, 2.5, 21], "600 K": [0.019, 0.19, 1.8, 16], "900 K": [0.013, 0.13, 1.3, 11]}, "b": {"300 K": [null, null, null, null], "600 K": [null, null, null, null], "900 K": [0.00054, 0.0054, 0.054, 0.56]}, "c": {"300 K": [0.0049, 0.049, 0.49, 4.4], "600 K": [0.0044, 0.044, 0.44, 4.2], "900 K": [0.0042, 0.042, 0.42, 4.1]}}, "fermi_level_below_the_valence_band_top_eV": {"300 K": [-0.15, -0.09, -0.03, 0.06], "600 K": [-0.35, -0.23, -0.11, 0.03], "900 K": [-0.57, -0.39, -0.21, -0.01]}, "conductivity_mass_in_electron_masses": {"300 K": [2.7, 2.7, 2.8, 3.2], "600 K": [3.6, 3.6, 3.6, 4.2], "900 K": [4.7, 4.7, 4.7, 5.3]}, "seebeck_mass_in_electron_masses": {"300 K": [4.1, 4.1, 4.0, 3.3], "600 K": [3.4, 3.4, 3.4, 3.1], "900 K": [3.1, 3.1, 3.0, 2.9]}, "highest_power_factor_over_relaxation_time_1e10_W_per_m_K2_s": {"300 K": 10, "600 K": 16, "900 K": 19}, "doping_at_that_power_factor_per_cm3": {"300 K": 4e+20, "600 K": 7e+20, "900 K": 1e+21}, "seebeck_coefficient_at_that_power_factor_microvolt_per_K": {"300 K": 173, "600 K": 182, "900 K": 190}, "gap_of_these_bands_eV": 4.95}, "ground_state": {"method": "r²SCAN", "program": "dft", "energy_above_hull_meV_per_atom": 0, "magnetic_order": "none"}, "notes_on_the_results": {"notes": ["The bands are r²SCAN's, corrected by a fit to HSE06's own levels at 36 k-points. Near the edges the fit misses a point that is left out of it by about 1 meV, on average.", "The bands have a gap of 4.95 eV, against a gap of 4.03 eV in r²SCAN with spin–orbit coupling.", "Within 0.3 eV of their top, the valence bands have maxima at the zone-boundary point k = (0, 1, 0) (one valley), at the zone-boundary point k = (0, 1, 0.5) (one valley, 0.07 eV lower) and at the zone-boundary point k = (0, 1, 0) (one valley, 0.23 eV lower). Here k is in the reciprocal axes of the conventional cell. Valleys with a barrier of under 15 meV between them count as one. Where two bands cross, the interpolation can make the crossing look like a valley.", "The sums count the calculated bands' states within 1.2 eV of the band edges, with BoltzTraP2's limit on the Fermi function's argument (fd._FD_XMAX) set to 60. For the second set, our script finds the mean squared velocity at each energy in bins of 0.005 meV, on up to eight randomly shifted k-meshes.", "BoltzTraP2 interpolated the bands from 324 k-points that symmetry leaves distinct, and misses further points near the edges by about 1 meV. The crystal's lattice planes lie up to 9.5 Å apart, so each k-point near a band edge was put on a line of 12 across the zone, at right angles to those planes. As a check, the sums were repeated with lines of half as many, and with a Fourier series that is smoother from one line to the next, each time with other random shifts. That changes the given tables of Seebeck coefficients and conductivities by 5% or less, with a coefficient's size taken as at least 86 μV/K and at most 500. Any that it changes by over 5%, or doesn't give, is null, as is an axis's coefficient wherever its conductivity is. So is any mass or power factor that rests on one, or itself changes by over 10%, or whose best doping isn't settled. The values along an axis are null wherever it conducts under 2% as well as the best, since the fit's errors of a few meV can exceed the bands' own dispersion along it.", "The values without an axis are for grains of all orientations side by side. It can conduct under 5% as well along b as it does at best, so the coefficient there is of little use."]}, "run_times": {"this_property": ["r²SCAN+SOC single point with band energies, 6 runs (28 atoms, 32 k-points): from 20 s (bands at 4 k-points) to 89 s (bands at 28 k-points) on 16 vCPUs, summing to 4.4 min.", "Gaussian-process model of a hybrid's correction to the bands, 3 runs: 1 to 3 s each on 4 vCPUs (Intel Xeon), summing to 5 s.", "HSE06+SOC single point with band energies, 2 runs (28 atoms, 12 k-points, light settings): 2.2 min (bands at 12 k-points) and 2.5 min (bands at 18 k-points) on 32 vCPUs (AMD EPYC).", "r²SCAN+SOC single point with band energies, 3 runs (28 atoms, 32 k-points): from 69 s (bands at 72 k-points) to 17 min (bands at 73 k-points) on 16 vCPUs (Intel Xeon), summing to 20 min.", "BoltzTraP2, band interpolation and Boltzmann transport, 3 runs (28 atoms, 16 bands): from 23 s (324 irreducible k-points) to 26 s (204 irreducible k-points) on 4 vCPUs (AMD EPYC), summing to 75 s.", "BoltzTraP2, band interpolation and search for valleys (28 atoms, 16 bands, 113 irreducible k-points): 4 s on 4 vCPUs (AMD EPYC).", "Together these used 9.0 vCPU-hours."]}}